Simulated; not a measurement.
{"formula": "SiO2", "space_group": "P6_322", "property": "elastic stiffness", "method": {"name": "r²SCAN, from the stresses under small strains with the atoms relaxed, at 0 K", "program": "dft", "known_error": "In our tests of r²SCAN on semiconductors and insulators without moments, the bulk modulus was typically 6% from the measured one (167 crystals), and the shear modulus 4%, mostly too high (57)."}, "notes": ["The remaining notes are on the crystal's structure and ground state.", "The gap in r²SCAN is typically 20 to 30% too narrow, by our tests."], "caution": "Some of these results are doubtful; see the notes after them.", "values": {"bulk_modulus_GPa": null, "shear_modulus_GPa": null, "young_modulus_GPa": null, "poisson_ratio": null, "elastically_stable": null, "elastic_constants_GPa": null, "density_g_per_cm3": 2.12}, "measured": ["Measured on SiO2 (hexagonal): density 2650 kg/m³ (298 K).", "Measured on SiO2 (amorphous): density 2.27 g/cm³ (300 K).", "Measured on SiO2 (amorphous, fused quartz): density 2200 kg/m³, or 2.2 g/cm³ (298 K)."], "structure": {"cell": {"a": 5.035, "c": 8.565}, "sites": [["Si", "4f", "1/3", "2/3", 0.063], ["O", "2c", "1/3", "2/3", 0.25], ["O", "6g", 0.4129, 0, 0]], "relaxed_in": "r²SCAN", "starting_structure": "a calculated one from the Materials Project"}, "ground_state": {"method": "r²SCAN", "program": "dft", "energy_above_hull_meV_per_atom": 13, "magnetic_order": "none"}, "notes_on_the_results": {"notes": ["A strain of about 1% moves atoms by up to 0.34 Å, too far for the stresses to be taken as linear in it, so there are no reliable elastic constants. The crystal is very soft along that motion, or unstable. Atoms of the site O2, counting that element's sites in the structure's order, move furthest, one of them roughly along [111], under the strain ε₁ = −0.3%, ε₂ = −0.7%, ε₄ = −0.8%, ε₅ = +1.3%, ε₆ = −0.9% (x along a and y in the plane of a and b).", "A linear fit to the stresses all the same gives, in GPa, C₁₁ = 72.7, C₁₂ = −12.3, C₁₃ = 12.7, C₃₃ = 251, C₄₄ = −14.7 (atoms relaxed under strains of about 1%, x along a and y in the plane of a and b). By those the crystal would be mechanically unstable. These numbers may be far off, and don't count as results.", "The remaining notes are on the crystal's structure and ground state.", "The crystal lies 13 meV per atom above another structure of this formula, a measured one (COD 9005017) in space group P3_221."]}, "run_times": {"this_property": ["r²SCAN relaxation in a fixed cell for the elastic constants, 2 runs (12 atoms, 144 k-points, 4 steps): 15 s each on 4 vCPUs (AMD EPYC).", "r²SCAN relaxation in a fixed cell for the elastic constants, 2 runs (12 atoms, 144 k-points, 12 steps): 23 to 30 s each on 16 vCPUs.", "Together these used 16 vCPU-minutes."]}}